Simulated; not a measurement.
{"series": "On fluorinated wurtzite ZnO(10-10), with 11.9 F per nm², BCl₃ hands one Cl after another to one Zn atom", "what_changes": "the number that the atom has already", "about": "These values are gathered from the members' own records, and the series may have further members that aren't given here. A pair of members is compared in the methods that have both. The methods disagree on it if two put it in opposite orders, each by more than any stated margin, and it's otherwise too close to tell if one is within that margin. Signs are counted likewise. A percentage is null where the mean size is within the margin. Agreement between methods doesn't show that they're right.", "quantities": [{"quantity": "the reaction energy, in eV", "methods_and_checks": ["A model of a step in thermal atomic layer etching. Materials and reagents are varied systematically, so this pair needn't be a known or workable etch. A star marks what is bound to the surface. Each gas is the one written molecule, though some would condense or form dimers, as those of Al and Ga do strongly. Plane-wave PAW DFT on slabs in the DFT code, with no zero-point terms. A learned potential proposed the structures, r²SCAN+rVV10 converged them, and any other method is a single point on those. This sort missed our check against the temperatures at which chlorosilanes begin to exchange Cl for F on fluoride powders, which tests only an order. Over 14 cases, the path's highest point over the free reagent in r²SCAN+rVV10 put 16 of 22 like pairs (73%) in the measured order, where the mark was 75% and chance gives 50%. No other reagent or sort of surface was tested. Si(CH₃)₄, which doesn't react, lay above SiCl₄ on 5 of the 5 fluorides that have both values, where the mark was 5 of 6. No single step's measured barrier was found. RPBE has no dispersion term, so can put a state that dispersion binds, as it does a large adsorbed molecule, far too high. The methods' agreement is therefore also counted without it. A search with twice the effort and another seed led DFT to a highest saddle or a product over 0.1 eV lower in 8 of 28 repeated cases (by up to 1.19 eV), and to another sort of outcome in 3. On bare oxides alone, it found a lower one in 4 of 7. "], "members": [{"member": "0", "note": "F* + BCl₃ → Cl* + BFCl₂. It's on the prepared surface, which can rebuild to a lower form. The surface after is in the lowest form that was found with the ligand on that atom, and not the path's own. Its own record lists a doubt.", "r²SCAN+rVV10": -1.19, "rev-vdW-DF2": -1.1, "RPBE": -0.91, "HSE06-D3(BJ)": -1.24, "ωB97M-V": -1.19}, {"member": "1", "note": "F* + BCl₃ → Cl* + BFCl₂. It's on the prepared surface, which can rebuild to a lower form. Its own record lists a doubt.", "r²SCAN+rVV10": -1.04, "HSE06-D3(BJ)": -1.09, "rev-vdW-DF2": -0.98, "RPBE": -0.84, "ωB97M-V": -1.05}], "agreement": {"margin": 0.03, "all methods but RPBE": {"on_each_member's_sign": {"agree": 2, "disagree": 0}, "on_each_pair's_order": {"agree": 1, "disagree": 0}}, "all methods": {"on_each_member's_sign": {"agree": 2, "disagree": 0}, "on_each_pair's_order": {"agree": 1, "disagree": 0}}, "rev-vdW-DF2 against r²SCAN+rVV10": {"on_each_member's_sign": {"agree": 2, "disagree": 0}, "on_each_pair's_order": {"agree": 1, "disagree": 0}, "mean_difference": 0.075, "mean_absolute_difference_as_percent_of_the_mean_size": 6.7, "mean_absolute_difference_in_changes_between_members_as_percent_of_their_mean_size": 20.0}, "HSE06-D3(BJ) against r²SCAN+rVV10": {"on_each_member's_sign": {"agree": 2, "disagree": 0}, "on_each_pair's_order": {"agree": 1, "disagree": 0}, "mean_difference": -0.05, "mean_absolute_difference_as_percent_of_the_mean_size": 4.5, "mean_absolute_difference_in_changes_between_members_as_percent_of_their_mean_size": 0.0}, "ωB97M-V against r²SCAN+rVV10": {"on_each_member's_sign": {"agree": 2, "disagree": 0}, "on_each_pair's_order": {"agree": 1, "disagree": 0}, "mean_difference": -0.005, "mean_absolute_difference_as_percent_of_the_mean_size": 0.4, "mean_absolute_difference_in_changes_between_members_as_percent_of_their_mean_size": 6.7}, "RPBE against r²SCAN+rVV10": {"on_each_member's_sign": {"agree": 2, "disagree": 0}, "on_each_pair's_order": {"agree": 1, "disagree": 0}, "mean_difference": 0.24, "mean_absolute_difference_as_percent_of_the_mean_size": 21.5, "mean_absolute_difference_in_changes_between_members_as_percent_of_their_mean_size": 53.3}}}]}